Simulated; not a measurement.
{"material": "amorphous SiO₂/largely crystalline HfO₂ with an oxide layer of 75% Ba and 25% Nb", "family": "dipole layers between amorphous silica and largely crystalline hafnia", "design": {"dopant": "Nb", "codopant": "Ba", "share": 75}, "added_cations_1e14_per_cm2": {"Ba": 5.44, "Nb": 1.81}, "method": "Learned potentials made this structure. NEP89 quenched the two films, and PET-MAD relaxed them, and then, with every mass set to 25 u, melted the middle of the stack at 5000 K, held it at 3200 K for 4.5 ps, cooled it to 1400 K in 9 ps and then to 100 K, and relaxed it. r²SCAN at 500 eV (PAW, Γ point, dipole correction) then relaxed it for up to 12 steps, towards 0.12 eV/Å. Atoms tagged 0 stayed where the potentials put them, and those tagged 2 moved as one body. The undoped stacks' and crystalline oxides' values were calculated beforehand in the DFT code, with the same PAW files. A threshold shift is the vacuum step of a blank, which is the same stack with a layer of HfO₂, less this stack's.", "check_against_measurements": "This method missed its check: for six elements, differences between mean shifts were 0.32 V off, where 0.25 was allowed and predicting no change gives 0.44. That supports a large change's direction, and not its size. The other quantities are unchecked. No measured shift was compared for Ba. No measured shift was compared for Nb.", "limits": "There is no silicon channel, gate metal or fixed charge, and the layer was put at the interface by hand. The potentials have no explicit long-range electrostatics. PET-MAD's energies favour large dipoles more than r²SCAN's do, so it probably exaggerates differences between layers. The slab's free faces can set its gap. The melt's height is fixed by an assumed volume for each oxide, which the added thickness mostly repeats.", "note": "This is one small glass. Its step scatters from glass to glass by 0.6 to 1.2 V, depending on the layer, so only the mean of many is a prediction. A state's shares are as the DFT code divides it among the atoms, and another division would give other shares.", "zero_of_the_shifts": "The blank only adds HfO₂ to HfO₂, which should shift nothing, yet its vacuum step lies 0.26 ± 0.05 V from that of the stack with no layer, for an unknown cause. So the zero of these shifts is unsure by about that much, and those from the blank were mostly more negative than the measured ones.", "threshold_shift_of_all_cells_V": {"mean": -1.18, "standard_error": 0.075, "cells": 127, "mean_from_the_stack_with_no_layer": -0.92}, "r2SCAN": {"vacuum_step_hafnia_less_silica_eV": -0.647, "slab_gap_eV": 3.78, "highest_filled_state_shares": {"Si": 0.0, "O": 0.93, "Hf": 0.06, "Ba": 0.01, "Nb": 0.0}, "lowest_empty_state_shares": {"Si": 0.01, "O": 0.43, "Hf": 0.06, "Ba": 0.42, "Nb": 0.08}, "threshold_shift_V": -0.958, "largest_force_left_eV_per_angstrom": 0.105, "dopants": {"Ba": {"effective_coordination_number": 5.78, "oxygen_bond_angstrom": 2.705, "share_of_its_oxygens_on_Si": 0.37, "share_of_its_oxygens_on_Hf": 0.53}, "Nb": {"effective_coordination_number": 3.97, "oxygen_bond_angstrom": 1.874, "share_of_its_oxygens_on_Si": 0.11, "share_of_its_oxygens_on_Hf": 0.44}}, "Si_O_Si_bridges": 45, "oxygens_on_one_Si": 6, "O_O_bonds": 0}, "structure_from_the_learned_potentials": {"cell_angstrom": [10.5, 10.5, 30.0], "elements": "Si Si O O Si O O Si O Si Si Si O O O O Si Si O O O O Si O O O O O Si O Si O O O O O Si O Si O Si O O O O O O O O O Si O Si Si Si Si O Si O O O O O Si Si O O O O O O Si O Hf O Hf O O O O O O O O O Hf O Hf Hf O O O O O O Hf Hf O Hf Hf O O O O O O Hf Hf O Hf Hf Hf O O Hf O Hf O O Hf O Hf O O Hf Hf O Hf O O O O O O Hf O O O O Hf O Hf O O Ba O Nb O O O O O Ba O O O Ba Nb O Ba O Ba Ba", "tags": "0110000100011010001011010101101001010110101110000001011100011110110101012221211111212112122112121111211222211121222122222222121122211122112211111111111111111111111", "positions_angstrom": [[4.136, 7.156, 6.432], [7.477, 10.24, 12.509], [7.757, 2.787, 11.215], [8.192, 3.64, 8.75], [0.783, 10.255, 6.084], [3.46, 0.611, 9.116], [5.888, 6.121, 8.65], [3.886, 6.33, 11.683], [10.328, 5.417, 8.029], [1.398, 2.364, 6.577], [1.23, 7.497, 6.003], [4.825, 6.023, 14.642], [8.405, 7.156, 11.897], [1.045, 3.868, 6.153], [2.628, 2.737, 10.184], [9.166, 0.664, 8.949], [3.33, 0.616, 7.508], [4.938, 7.411, 9.047], [4.894, 7.494, 15.182], [4.761, 0.127, 6.969], [6.17, 3.124, 13.186], [8.312, 4.909, 13.379], [5.347, 4.935, 7.628], [3.023, 0.678, 11.877], [4.253, 4.158, 8.538], [6.559, 9.246, 13.366], [7.31, 9.97, 7.185], [1.197, 6.466, 10.086], [9.162, 8.272, 10.958], [4.71, 5.647, 6.313], [8.755, 3.532, 10.227], [0.608, 2.029, 7.958], [0.932, 1.259, 5.448], [1.063, 0.612, 10.181], [3.703, 7.352, 7.991], [3.545, 4.968, 10.949], [5.804, 9.42, 7.253], [5.201, 2.924, 10.704], [9.074, 5.734, 12.216], [8.168, 1.87, 6.803], [0.006, 1.469, 9.332], [9.794, 10.191, 6.68], [6.287, 0.768, 11.868], [8.245, 9.567, 11.151], [2.532, 7.108, 12.224], [0.265, 6.257, 5.56], [1.03, 7.616, 7.632], [5.348, 8.243, 6.185], [2.071, 10.156, 7.102], [5.714, 8.797, 8.757], [7.937, 3.423, 7.177], [10.135, 2.694, 10.327], [8.584, 0.428, 7.427], [2.628, 1.103, 10.421], [3.924, 3.682, 10.054], [1.026, 6.995, 11.626], [6.418, 3.913, 7.0], [10.377, 4.962, 6.466], [2.784, 7.264, 5.575], [4.544, 7.376, 10.622], [0.196, 8.395, 11.597], [0.159, 5.955, 12.541], [8.588, 0.53, 13.331], [0.256, 6.779, 8.797], [6.303, 2.357, 11.732], [6.186, 5.051, 14.926], [2.973, 2.084, 6.879], [9.492, 7.667, 9.442], [0.846, 8.879, 5.233], [7.91, 3.068, 15.198], [8.918, 4.305, 6.222], [7.173, 4.006, 14.122], [3.585, 0.337, 24.703], [10.205, 7.335, 23.24], [6.071, 2.085, 22.94], [8.828, 5.839, 20.663], [6.069, 5.584, 22.947], [1.519, 8.857, 20.161], [9.884, 8.559, 18.7], [6.901, 2.315, 20.332], [1.251, 9.916, 14.373], [9.75, 0.526, 16.344], [0.82, 9.083, 22.947], [5.398, 9.115, 19.087], [0.818, 5.586, 22.953], [0.39, 3.928, 19.042], [4.482, 3.857, 20.984], [2.292, 2.086, 24.332], [6.08, 0.504, 19.302], [8.834, 3.834, 24.708], [8.795, 2.09, 22.744], [10.245, 3.607, 17.092], [10.122, 0.35, 21.116], [3.548, 2.092, 22.748], [4.816, 5.426, 18.88], [10.205, 3.835, 23.237], [6.071, 3.85, 19.317], [1.34, 8.724, 17.045], [3.537, 2.003, 20.509], [8.771, 1.832, 20.688], [6.07, 9.084, 22.944], [3.218, 0.293, 19.424], [9.734, 3.846, 20.91], [3.546, 9.083, 22.751], [3.583, 3.834, 24.706], [8.792, 5.584, 22.751], [2.291, 5.584, 24.336], [3.493, 9.045, 20.379], [4.694, 7.301, 21.103], [8.588, 2.231, 16.984], [2.291, 9.083, 24.335], [9.26, 9.015, 20.493], [8.834, 0.338, 24.698], [8.832, 7.335, 24.71], [7.54, 9.083, 24.332], [1.177, 5.97, 16.992], [10.208, 0.335, 23.231], [6.393, 3.834, 24.758], [3.542, 5.584, 22.75], [7.542, 2.086, 24.328], [3.582, 7.334, 24.705], [4.958, 0.336, 23.233], [6.395, 0.337, 24.758], [1.142, 3.833, 24.764], [3.539, 5.708, 20.429], [7.54, 5.584, 24.335], [1.687, 5.434, 19.77], [6.11, 7.184, 19.24], [1.145, 0.336, 24.758], [1.142, 7.337, 24.767], [6.392, 7.335, 24.76], [4.802, 2.234, 18.866], [6.982, 5.329, 20.238], [4.889, 0.401, 21.14], [4.954, 3.834, 23.232], [8.794, 9.081, 22.75], [3.177, 7.411, 19.136], [7.199, 3.642, 17.706], [0.82, 2.087, 22.944], [4.955, 7.333, 23.234], [7.727, 7.666, 20.374], [1.105, 7.352, 18.714], [6.982, 7.101, 17.573], [1.783, 2.67, 19.891], [0.314, 1.559, 13.148], [7.846, 10.498, 20.075], [0.166, 9.398, 15.74], [4.786, 6.096, 12.978], [10.148, 7.281, 21.186], [9.027, 4.988, 10.796], [3.605, 5.056, 15.2], [9.815, 5.716, 18.936], [6.981, 9.035, 15.903], [9.507, 2.17, 18.887], [0.931, 3.855, 14.549], [9.42, 8.142, 15.307], [3.996, 9.353, 13.299], [1.822, 4.505, 15.962], [6.948, 0.929, 17.458], [4.927, 2.808, 16.284], [2.495, 3.153, 16.986], [0.977, 0.451, 18.558], [8.848, 5.804, 16.468]]}, "structure_after_r2SCAN": {"cell_angstrom": [10.5, 10.5, 30.0], "elements": "Si Si O O Si O O Si O Si Si Si O O O O Si Si O O O O Si O O O O O Si O Si O O O O O Si O Si O Si O O O O O O O O O Si O Si Si Si Si O Si O O O O O Si Si O O O O O O Si O Hf O Hf O O O O O O O O O Hf O Hf Hf O O O O O O Hf Hf O Hf Hf O O O O O O Hf Hf O Hf Hf Hf O O Hf O Hf O O Hf O Hf O O Hf Hf O Hf O O O O O O Hf O O O O Hf O Hf O O Ba O Nb O O O O O Ba O O O Ba Nb O Ba O Ba Ba", "tags": "0110000100011010001011010101101001010110101110000001011100011110110101012221211111212112122112121111211222211121222122222222121122211122112211111111111111111111111", "positions_angstrom": [[4.136, 7.156, 6.432], [7.579, 10.356, 12.414], [7.764, 2.999, 11.223], [8.192, 3.64, 8.75], [0.783, 10.255, 6.084], [3.46, 0.611, 9.116], [5.888, 6.121, 8.65], [3.93, 6.337, 11.69], [10.328, 5.417, 8.029], [1.398, 2.364, 6.577], [1.23, 7.497, 6.003], [5.031, 6.043, 14.61], [8.466, 7.191, 11.856], [1.045, 3.868, 6.153], [2.641, 2.749, 10.175], [9.166, 0.664, 8.949], [3.33, 0.616, 7.508], [4.938, 7.411, 9.047], [5.12, 7.531, 15.104], [4.761, 0.127, 6.969], [6.287, 3.112, 13.247], [8.45, 4.905, 13.256], [5.347, 4.935, 7.628], [3.067, 0.712, 11.87], [4.253, 4.158, 8.538], [6.68, 9.401, 13.335], [7.31, 9.97, 7.185], [1.237, 6.508, 10.062], [9.21, 8.315, 10.918], [4.71, 5.647, 6.313], [8.812, 3.6, 10.206], [0.608, 2.029, 7.958], [0.932, 1.259, 5.448], [1.08, 0.622, 10.179], [3.703, 7.352, 7.991], [3.524, 5.006, 10.935], [5.804, 9.42, 7.253], [5.201, 3.006, 10.767], [9.178, 5.781, 12.135], [8.168, 1.87, 6.803], [0.009, 1.463, 9.335], [9.794, 10.191, 6.68], [6.388, 0.854, 11.745], [8.288, 9.602, 11.078], [2.594, 7.154, 12.211], [0.265, 6.257, 5.56], [1.03, 7.616, 7.632], [5.348, 8.243, 6.185], [2.071, 10.156, 7.102], [5.714, 8.797, 8.757], [7.937, 3.423, 7.177], [10.141, 2.693, 10.319], [8.584, 0.428, 7.427], [2.644, 1.118, 10.419], [3.925, 3.71, 10.069], [1.094, 7.058, 11.597], [6.418, 3.913, 7.0], [10.377, 4.962, 6.466], [2.784, 7.264, 5.575], [4.581, 7.386, 10.622], [0.249, 8.448, 11.541], [0.238, 6.029, 12.52], [8.712, 0.683, 13.156], [0.256, 6.779, 8.797], [6.359, 2.447, 11.737], [6.425, 5.111, 14.871], [2.973, 2.084, 6.879], [9.51, 7.693, 9.407], [0.846, 8.879, 5.233], [8.194, 3.126, 15.124], [8.918, 4.305, 6.222], [7.371, 4.025, 14.081], [4.085, 0.44, 24.579], [10.704, 7.438, 23.116], [6.57, 2.189, 22.816], [9.303, 5.956, 20.548], [6.568, 5.688, 22.823], [2.01, 8.965, 20.022], [10.383, 8.683, 18.557], [7.404, 2.418, 20.241], [1.516, 9.928, 14.248], [10.169, 0.632, 16.21], [1.319, 9.187, 22.823], [5.874, 9.224, 18.983], [1.317, 5.689, 22.829], [0.851, 4.058, 18.921], [4.972, 3.96, 20.883], [2.791, 2.189, 24.208], [6.57, 0.608, 19.23], [9.333, 3.937, 24.584], [9.294, 2.194, 22.62], [10.707, 3.709, 16.929], [10.632, 0.464, 20.983], [4.047, 2.196, 22.624], [5.287, 5.507, 18.78], [10.704, 3.938, 23.113], [6.553, 3.95, 19.246], [1.812, 8.782, 16.896], [3.998, 2.113, 20.41], [9.278, 1.939, 20.565], [6.569, 9.188, 22.82], [3.678, 0.409, 19.344], [10.235, 3.946, 20.783], [4.045, 9.186, 22.627], [4.082, 3.938, 24.582], [9.291, 5.687, 22.627], [2.79, 5.687, 24.212], [3.972, 9.148, 20.269], [5.178, 7.397, 20.974], [8.976, 2.3, 16.893], [2.79, 9.187, 24.211], [9.775, 9.126, 20.356], [9.333, 0.441, 24.574], [9.331, 7.438, 24.586], [8.039, 9.187, 24.208], [1.62, 5.956, 16.934], [10.707, 0.439, 23.107], [6.892, 3.937, 24.633], [4.042, 5.687, 22.626], [8.041, 2.189, 24.204], [4.082, 7.437, 24.581], [5.457, 0.439, 23.109], [6.894, 0.44, 24.634], [1.642, 3.937, 24.64], [4.007, 5.804, 20.313], [8.039, 5.687, 24.211], [2.153, 5.544, 19.654], [6.58, 7.281, 19.142], [1.644, 0.439, 24.634], [1.641, 7.44, 24.643], [6.891, 7.439, 24.636], [5.283, 2.335, 18.785], [7.453, 5.451, 20.139], [5.382, 0.508, 21.022], [5.453, 3.938, 23.108], [9.293, 9.184, 22.625], [3.662, 7.502, 19.017], [7.681, 3.755, 17.637], [1.319, 2.19, 22.82], [5.454, 7.436, 23.11], [8.235, 7.776, 20.221], [1.603, 7.442, 18.565], [7.386, 7.192, 17.441], [2.269, 2.808, 19.764], [0.504, 1.623, 13.136], [8.356, 10.608, 19.948], [0.522, 9.448, 15.689], [4.882, 6.092, 12.94], [10.642, 7.387, 21.056], [9.194, 5.063, 10.695], [3.872, 5.046, 15.192], [10.245, 5.801, 18.809], [7.238, 9.124, 15.814], [9.979, 2.282, 18.738], [1.237, 3.888, 14.376], [9.726, 8.241, 15.281], [4.11, 9.319, 13.228], [2.067, 4.408, 15.881], [7.385, 1.023, 17.349], [5.283, 2.871, 16.237], [2.829, 2.993, 16.79], [1.486, 0.587, 18.391], [9.227, 5.876, 16.35]]}, "run_times": ["melt and quench of 2 cells with the learned potential PET-MAD, 64 runs (163 atoms): 2,901 to 10,385 s each on 4 vCPUs (AMD EPYC, Intel Xeon).", "r²SCAN relaxation, 127 runs (163 atoms): 127 to 1,508 s each on 16 vCPUs (AMD EPYC, Intel Xeon).", "HSE06 single point, 4 runs (163 atoms): 476 to 915 s each on 16 vCPUs (AMD EPYC, Intel Xeon)."]}